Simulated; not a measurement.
{"step": "SiCH3* → CH3* + Si*", "face": "Co(0001)", "about": "Part of a network of reactions for the thermal atomic layer deposition of Co on itself. The slab was cut from the crystal at rev-vdW-DF2's lattice (a = 2.478, c = 4.003 Å), and is 6.0 Å thick, with its lowest 50% of atoms held. It's a magnet in rev-vdW-DF2, with up to 1.7 μB on an atom, and the learned potentials that proposed its structures take no spin. In rev-vdW-DF2's tests of this slab with Cl, CO and an adatom, a finer k-mesh than the energies' moved an energy of adsorption by up to 0.02 eV (1.2%), a wider cell (where the site was the same) by 0.01 eV (0.7%), and more held layers by 0.02 eV (0.9%), where the percentages are of those energies' mean size. r²SCAN+rVV10 makes the clean slab a stronger magnet than rev-vdW-DF2 does (1.80 μB an atom against 1.67), and can stand apart on it: counted from CH₄ and H₂, it puts a C atom 0.67 eV higher, against at most 0.13 on the pure metals without spin.", "method": "Plane-wave PAW DFT in our DFT code. rev-vdW-DF2 made the structures and vibrations, from starts that learned potentials proposed, and r²SCAN+rVV10, optB88-vdW and RPBE are single points on those structures. optB88-vdW is close kin to rev-vdW-DF2, so their agreement shows little, and RPBE has no dispersion, so it binds large fragments too weakly. A star marks what is adsorbed. Each fragment is alone in its cell on a clean face, where a film that grows is crowded and rough. Energies are electronic, with no zero-point energy unless they say so. The slab is Co64, with its lowest 32 atoms held, in a cell of 0.85 nm² by 22.5 Å, with a dipole correction. Its k-mesh is 2×2 shifted for structures and 3×3 shifted for energies, which are extrapolated from a Gaussian smearing of 0.2 eV. Each energy had a search for lower electronic states. rev-vdW-DF2's also tested for a magnet, and the other methods have spin only where it found one. Wavenumbers are with the slab held still, so by the reduced mass the stretch of a bond to one of its atoms is too low, by up to about half where that atom is much the lighter. Reactants and products are each at their lowest found, and apart, from runs that aren't among those timed here. Atoms count as bonded within 1.22 times the sum of their covalent radii plus 0.1 Å, and hollows of different stacking aren't told apart.", "search": "The learned potential PET-MAD began 18 scans and 40 guesses with the bonds half made, and refined the lowest, which it also tried at 24 other places. Another learned potential climbed from 32 copies of the lowest tops. DFT tried 4 of the lowest paths, and a lower one may exist. Moves between sites and conformers are taken to be faster than the step. One calculator jumped between all these structures, which is the likely cause of any warning on its trajectory's energy.", "known_errors": ["Against 15 barriers of small molecules on Ru, Rh, Ir and NiAl, derived from measurements (three are those of functionals that match molecular beams, one of them RPBE), the mean absolute error was 0.41 eV (46% of the mean size) in rev-vdW-DF2, 0.50 (55%) in r²SCAN+rVV10, 0.35 (39%) in optB88-vdW and 0.16 (18%) in RPBE. On average rev-vdW-DF2 put the 7 from the gas 0.56 eV (77%) too low, the 5 splittings on the surface 0.29 eV (31%) too low and the 3 recombinations 0.28 eV (22%) too high. In rev-vdW-DF2, 29 differences between them of over 0.2 eV (0.87 on average) were 58% off, and 86% had the right sign. So rev-vdW-DF2 missed our pass mark (0.2 eV and 25%, with differences under 50% off and 85% right in sign). RPBE met it. Trends between faces are barely tested. No measured case had a halogen, a precursor or a large ligand, or was on Mo or a silicide.", "A random 162 steps were searched again on PET-MAD alone, about three times as hard and from another seed. In rev-vdW-DF2 its top was over 0.1 eV lower (about 14% of a typical barrier) in 24, and that much higher in 11. Only 10 of the lower ones were converged saddles that lead to the products, and those were at most 0.5 eV lower.", "As a test of the program alone, VASP made r²SCAN+rVV10 single points on the same structures for 1099 steps of smaller fragments without spin. Its barriers differed from our DFT code's by a mean 0.004 eV (0.6% of their mean size), and by at most 0.03."], "outcome": "The top is a saddle that was converged on DFT's forces, with a negative curvature along its mode. DFT relaxations from its two sides gave the structures before and after it. Those could stop at 0.05 eV/Å, so either may be a shelf and no true minimum.", "top_above_the_reactants_eV": {"rev-vdW-DF2": 1.33, "r²SCAN+rVV10": 1.39, "optB88-vdW": 1.37, "RPBE": 1.65, "range": "0.32 eV, 22% of their mean size (0.06 eV without RPBE)"}, "reaction_energy_eV": {"rev-vdW-DF2": 0.53, "r²SCAN+rVV10": 0.61, "optB88-vdW": 0.61, "RPBE": 1.0, "range": "0.47 eV, 68% of their mean size (0.08 eV without RPBE)", "signs": "agree"}, "rates": {"about": "By transition-state theory, at kT/h over the highest in free energy of the top and the two sides, with no tunnelling, diffusion or count of equivalent paths. Where two fragments meet, a constant is per site, and is to be multiplied by both coverages. The adsorbate's atoms vibrate harmonically on a rigid slab, with imaginary modes and those under 50 cm⁻¹ raised to that, which understates the entropy of what is loosely bound.", "°C": [200, 300, 400], "forward": {"rev-vdW-DF2_zero_point_change_to_the_top_eV": -0.07, "rev-vdW-DF2_prefactor_over_the_top_at_300_°C_per_s": "2.4e+12", "log10_rate_constant_per_s": {"rev-vdW-DF2": [-1.0, 1.3, 3.0], "r²SCAN+rVV10": [-1.7, 0.8, 2.6], "optB88-vdW": [-1.4, 1.0, 2.7], "RPBE": [-4.5, -1.5, 0.6], "range": [3.5, 2.8, 2.4], "range_without_RPBE": [0.7, 0.5, 0.4]}}, "backward": {"rev-vdW-DF2_zero_point_change_to_the_top_eV": -0.01, "rev-vdW-DF2_prefactor_over_the_top_at_300_°C_per_s": "2.1e+13", "log10_rate_constant_per_s": {"rev-vdW-DF2": [4.9, 6.4, 7.4], "r²SCAN+rVV10": [5.1, 6.5, 7.6], "optB88-vdW": [5.3, 6.7, 7.7], "RPBE": [6.4, 7.7, 8.5], "range": [1.5, 1.3, 1.1], "range_without_RPBE": [0.4, 0.3, 0.3]}}}, "in_rev-vdW-DF2": {"apart": {"SiCH3*": "Si to 3 Co", "CH3*": "C to 3 Co", "Si*": "Si to 3 Co"}, "along_the_path": {"before": {"eV_against_the_top_on_the_structures_mesh": -1.32, "parting_C1–Si5_Å": 1.87, "bonded": "Si to 3 Co"}, "top": {"eV_against_the_top_on_the_structures_mesh": 0.0, "parting_C1–Si5_Å": 2.28, "bonded": "C to 1 Co; Si to 3 Co"}, "after": {"eV_against_the_top_on_the_structures_mesh": -0.7, "parting_C1–Si5_Å": 4.35, "bonded": "C to 3 Co; Si to 3 Co"}}, "at_the_top": {"bonds_to_the_slab_Å": {"C1–Co(s)": [2.11], "Si5–Co(s)": [2.23, 2.23, 2.26]}, "own_bonds_Å": {"C1–H2": 1.1, "C1–H3": 1.11, "C1–H4": 1.12, "C1–Si5": 2.28}, "bader_charge_e": 0.15, "bader_charges_e": {"C1": -0.42, "H2": 0.02, "H3": 0.02, "H4": 0.01, "Si5": 0.52}, "work_function_eV": {"clean": 5.21, "with_it": 4.71}, "d_band_centre_of_the_bonded_atoms_when_clean_eV": -1.39, "moment_of_the_cell_μB": {"clean": 106.89, "with_it": 105.24}, "largest_move_of_a_slab_atom_Å": 0.15, "wavenumbers_cm-1": "148i 62 154 165 202 305 351 544 628 1190 1336 1354 2729 2859 2939", "structure_Å": "C1 0.00 0.00 2.14; H2 0.97 0.50 2.29; H3 0.11 -1.10 2.23; H4 -0.56 0.25 3.09; Si5 -1.92 1.14 1.69; Co(s) -0.51 0.33 0.12; Co(s) -3.12 0.31 0.01; Co(s) -1.80 2.60 0.01"}}, "run_times": ["a search for a fragment's poses with the learned potential PET-MAD (69 atoms): 149 s on 16 vCPUs (AMD EPYC).", "a search for a step's saddles with the learned potential PET-MAD (69 atoms): 1,088 s on 16 vCPUs (AMD EPYC).", "rev-vdW-DF2 search for a saddle and its ends in our DFT code, with the learned potential PET-MAD choosing the steps, 2 runs (69 atoms): 943 to 1,311 s each on 16 vCPUs (AMD EPYC).", "rev-vdW-DF2 relaxation of a slab in our DFT code (64 atoms): 82 s on 16 vCPUs (Intel Xeon).", "rev-vdW-DF2 single point on a slab in our DFT code, with a search for lower electronic states, 3 runs (64 to 69 atoms): 138 to 294 s each on 16 vCPUs (Intel Xeon).", "r²SCAN+rVV10 single point on a slab in our DFT code, with a search for lower electronic states, 2 runs (64 to 69 atoms): 241 to 761 s each on 16 vCPUs (AMD EPYC, Intel Xeon).", "optB88-vdW single point on a slab in our DFT code, with a search for lower electronic states, 2 runs (64 to 69 atoms): 132 to 277 s each on 16 vCPUs (AMD EPYC, Intel Xeon).", "RPBE single point on a slab in our DFT code, with a search for lower electronic states, 2 runs (64 to 69 atoms): 124 to 312 s each on 16 vCPUs (AMD EPYC, Intel Xeon).", "searches for saddles and their ends with a learned potential, and not DFT (69 atoms): 16 s on one shared H100.", "rev-vdW-DF2 force constants of an adsorbate by finite differences in our DFT code (69 atoms): 583 s on 16 vCPUs (AMD EPYC)."]}